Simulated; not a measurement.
{"formula": "Pt3Au", "space_group": "R-3m", "property": "orbital make-up of the electronic states", "method": {"name": "r²SCAN, with Löwdin's projections of the states", "program": "our DFT code", "known_error": "In our tests on 61 crystals, our DFT code and VASP agreed within 0.05 eV on a centre and 1 point on a share nine times in ten, but another choice of orbitals often changes a share by 10 to 60% of itself, and typically moves a centre by 0.1 eV, or by 0.3 for an early metal's d and 0.7 for a metal's p."}, "notes": ["Our DFT code projects the states on free atoms' orbitals, made orthogonal by Löwdin's method, and our own script averages over energy, so counts and shares are approximate.", "A shell's centre is the mean energy of the middle 80% of its filled states, over all its element's atoms, and its marks are the means around their 10% and 90% points. Its count includes its share of the bonds, so a formally empty shell has one too.", "Energies are from the Fermi level, and states are counted down to −12 eV. A shell may have gaps between its marks, so its centre is a mean and needn't be a level. Weight in a distant band can pull a mark far out, and the centre too.", "Densities of states are of both spins, and are converged to about 5%, except beside narrow peaks and in dips. Those at the Fermi level are averaged over about 0.1 eV, so beside a steep edge they take in its tail.", "The rest of the states lies in shells that aren't named, such as most elements' outer s, or in no orbital, as between the atoms. Most metals' empty p shells aren't projected on, so their neighbours' counts and shares take in part of that weight.", "These states are calculated without spin–orbit coupling, which would split Au 5d and Pt 5d."], "structure": {"cell": {"a": 2.796, "c": 27.986}, "sites": [["Pt", "3a", 0, 0, 0], ["Pt", "6c", 0, 0, 0.2517], ["Au", "3b", 0, 0, 0.5]], "relaxed_in": "r²SCAN", "starting_structure": "a calculated one from the Alexandria database"}, "values": {"filled_shells": {"Pt 5d": {"electrons_per_atom": 9.0, "centre_eV": -3.17, "lower_mark_eV": -6.0, "upper_mark_eV": -0.6}, "Au 5d": {"electrons_per_atom": 9.7, "centre_eV": -4.32, "lower_mark_eV": -6.5, "upper_mark_eV": -1.7}}, "states_at_the_fermi_level_per_eV_per_atom": 1.26, "mean_states_per_eV_per_atom_in_ranges_from_the_fermi_level": {"−1.5 to 0 eV": 1.25, "−0.3 to 0 eV": 1.44, "0 to 0.3 eV": 1.11, "0 to 1.5 eV": 0.46}, "shares_at_the_fermi_level_percent": {"Pt 5d": 90, "Au 5d": 4, "the rest": 5}, "states_at_the_fermi_level_per_eV_per_atom_of_its_element": {"Pt 5d": 1.52, "Au 5d": 0.22}}, "ground_state": {"method": "r²SCAN", "program": "our DFT code", "energy_above_hull_meV_per_atom": 30, "magnetic_order": "none"}, "notes_on_the_results": {"notes": ["Within 1.5 eV of the Fermi level the density of states, per eV and atom and averaged over about 0.1 eV, is highest (1.49) at −0.20 eV. Within 1.5 eV of the Fermi level it is lowest (0.28) at the upper end of that range."]}, "run_times": {"this_property": ["Our DFT code, r²SCAN single point with density of states (4 atoms, 15×15×15 k-mesh, 27×27×27 k-mesh for the density of states): 21 s on 16 vCPUs (AMD EPYC)."]}}